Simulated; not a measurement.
{"material": "amorphous P₀.₉Ta₀.₁O₂.₅ on GaN", "family": "amorphous insulators on GaN and silicon carbide", "design": {"channel": "GaN", "host": "P", "guest": "Ta", "share": 0.1, "nitrogen": 0}, "what": "one cell of amorphous P₀.₉Ta₀.₁O₂.₅", "formula": "Ta3O75P27", "method": "Quenched from the melt with the learned potential PET-MAD, which also gave the vibrations, and relaxed with its cell in r²SCAN (our DFT code). The gap with vibrations is from one snapshot, so its difference from the gap at rest is noisy. A gap is at Γ. It passes over one filled level for every 20 anions, and up to as many empty ones that are spread over fewer than ten atoms. The optical permittivity is from r²SCAN in VASP.", "check_against_measurements": {"summary": "Barriers for holes were compared with 18 photoemission values from three groups, mostly of simple oxides on GaN. A change of insulator within one group's values was 0.63 eV off, against 1.03 eV for predicting no change, but among the metal oxides alone it was hardly better than predicting no change. Barriers for electrons failed the same check (1.6 eV off, no better than no change), and oxynitrides, the interface's own dipole and the other properties are unchecked.", "properties": {"barrier for holes": {"bar": "missed, with an error in a change of 0.63 eV, where 0.5 was allowed and predicting no change gives 1.03", "least_change_taken_as_resolved": "0.65 eV"}}, "failed": {"barrier for electrons": "an error in a change of 1.63 eV, against a bar of 0.50 and 1.60 for predicting no change"}}, "known_limit": "Against 12 measured cases on GaN and SiC, ten of this method's conduction edges were within about 0.8 eV, as often high as low. MgO's was about 3 eV too low, and that of an oxide of Al and Ti 1.5 eV too high. So a change in the barrier for electrons between insulators was no better than predicting none.", "caveats": ["By our own rule, a cell is partly crystallised if its cations' strongest Bragg peak is over half a perfect crystal's. Glassy ones have 0.15 to 0.4 of it, and some lie between.", "The hybrid's gaps of these glasses can miss those of real films by about 2 eV either way. Silica's is 9.9 eV against a measured 8.9 (Afanas'ev and Stesmans, 2000), and MgO's barriers on GaN are 2.3 eV for holes and 0.1 for electrons, against a measured 1.2 and 2.8 (Supardan and colleagues, 2019)."], "quench_ps": 14.1, "partly_crystallised": false, "density_g_cm3": 2.39, "optical_permittivity_zz": 2.18, "gap_ev": {"r2scan": 3.663, "hse06": 4.822, "dielectric_dependent_pbe0": 7.638, "dielectric_dependent_pbe0_with_vibrations": 7.553}, "cations": {"P": {"anions_around": 4.0, "median_bond_angstrom": 1.556}, "Ta": {"anions_around": 6.333, "median_bond_angstrom": 2.016}}, "largest_force_left_ev_angstrom": 0.05, "structure_from_learned_potential": {"lattice_angstrom": [[12.836, 0.0, 0.0], [0.0, 12.836, 0.0], [0.0, 0.0, 12.836]], "sites_fractional": [["P", 0.0513, 0.4899, 0.2496], ["O", 0.0137, 0.5875, 0.3032], ["P", 0.2274, 0.6699, 0.5323], ["O", 0.5339, 0.4952, 0.4094], ["P", 0.2386, 0.5342, 0.3663], ["O", 0.4127, 0.9745, 0.2601], ["O", 0.7143, 0.8465, 0.4279], ["P", 0.4534, 0.4518, 0.3444], ["O", 0.5772, 0.0003, 0.5955], ["O", 0.7325, 0.981, 0.0737], ["Ta", 0.7539, 0.545, 0.114], ["O", 0.8778, 0.8703, 0.1485], ["O", 0.9375, 0.6828, 0.4867], ["O", 0.4891, 0.1557, 0.2587], ["O", 0.3487, 0.9517, 0.6982], ["O", 0.3614, 0.7999, 0.3445], ["O", 0.4491, 0.3299, 0.329], ["P", 0.6325, 0.5312, 0.8779], ["O", 0.7033, 0.8297, 0.2354], ["O", 0.4666, 0.5219, 0.0482], ["O", 0.5982, 0.7419, 0.5519], ["P", 0.4847, 0.4081, 0.9971], ["O", 0.8268, 0.3027, 0.3404], ["P", 0.436, 0.8929, 0.3457], ["P", 0.9228, 0.9549, 0.8535], ["O", 0.3739, 0.6572, 0.7612], ["Ta", 0.8671, 0.6025, 0.3743], ["O", 0.6904, 0.5209, 0.7823], ["O", 0.7794, 0.7016, 0.1164], ["O", 0.1617, 0.8897, 0.672], ["O", 0.3348, 0.4681, 0.39], ["O", 0.1519, 0.6838, 0.6187], ["O", 0.9243, 0.0449, 0.0801], ["O", 0.5426, 0.8429, 0.3335], ["P", 0.243, 0.759, 0.3296], ["O", 0.1113, 0.9909, 0.0359], ["O", 0.6099, 0.5687, 0.1732], ["P", 0.3804, 0.0996, 0.2635], ["P", 0.1132, 0.5513, 0.8439], ["O", 0.8688, 0.7401, 0.2893], ["O", 0.9868, 0.0496, 0.8946], ["O", 0.3906, 0.3666, 0.9529], ["P", 0.4703, 0.7001, 0.8333], ["P", 0.8424, 0.9593, 0.0618], ["O", 0.9413, 0.6878, 0.6853], ["P", 0.9154, 0.7463, 0.5858], ["O", 0.1887, 0.0761, 0.7309], ["O", 0.8472, 0.9747, 0.7724], ["P", 0.8122, 0.7821, 0.1958], ["O", 0.4158, 0.112, 0.5596], ["O", 0.2691, 0.6362, 0.3072], ["O", 0.9864, 0.3947, 0.2642], ["O", 0.2477, 0.01, 0.5194], ["O", 0.1867, 0.8122, 0.2489], ["P", 0.9205, 0.3502, 0.383], ["O", 0.7399, 0.6524, 0.4417], ["O", 0.3399, 0.6602, 0.5387], ["O", 0.0755, 0.5079, 0.1335], ["O", 0.8771, 0.9018, 0.958], ["O", 0.5771, 0.2146, 0.4301], ["P", 0.5194, 0.09, 0.6315], ["O", 0.8953, 0.5228, 0.0572], ["O", 0.6238, 0.2961, 0.251], ["O", 0.7951, 0.775, 0.5833], ["P", 0.5445, 0.2457, 0.3273], ["P", 0.4933, 0.5794, 0.1541], ["O", 0.5795, 0.4252, 0.9197], ["O", 0.3446, 0.1126, 0.382], ["O", 0.0075, 0.3103, 0.4436], ["O", 0.5326, 0.7877, 0.8019], ["O", 0.3043, 0.1275, 0.1867], ["P", 0.701, 0.7469, 0.5069], ["O", 0.719, 0.3981, 0.1161], ["P", 0.6616, 0.8946, 0.3305], ["P", 0.2884, 0.6874, 0.8477], ["O", 0.2311, 0.5894, 0.8888], ["P", 0.2374, 0.9799, 0.6968], ["O", 0.426, 0.9494, 0.4514], ["P", 0.0064, 0.5686, 0.0435], ["O", 0.5341, 0.3437, 0.0904], ["O", 0.5263, 0.5985, 0.8683], ["O", 0.6893, 0.5723, 0.9758], ["P", 0.3499, 0.0452, 0.4853], ["O", 0.7999, 0.5481, 0.2536], ["O", 0.0572, 0.5108, 0.9477], ["Ta", 0.0707, 0.779, 0.7272], ["O", 0.2167, 0.7719, 0.8148], ["O", 0.8905, 0.4686, 0.4238], ["O", 0.1687, 0.4679, 0.295], ["O", 0.1255, 0.4724, 0.7651], ["O", 0.1818, 0.5642, 0.4666], ["O", 0.9881, 0.8395, 0.5972], ["O", 0.3799, 0.7194, 0.9249], ["P", 0.6475, 0.3013, 0.1261], ["O", 0.0053, 0.8675, 0.8216], ["O", 0.1959, 0.7566, 0.4419], ["P", 0.0338, 0.0726, 0.0128], ["O", 0.6558, 0.0064, 0.3231], ["O", 0.4372, 0.495, 0.2318], ["O", 0.0622, 0.6561, 0.8223], ["O", 0.446, 0.6816, 0.1642], ["O", 0.0502, 0.1847, 0.0256], ["O", 0.5294, 0.1739, 0.7056], ["O", 0.6794, 0.2043, 0.0804], ["O", 0.0169, 0.6809, 0.05]]}, "structure_after_r2scan": {"lattice_angstrom": [[12.651, -0.519, 0.358], [-0.519, 11.664, -0.943], [0.358, -0.943, 12.249]], "sites_fractional": [["P", 0.0146, 0.4231, 0.2262], ["O", 0.9894, 0.5391, 0.2933], ["P", 0.2176, 0.6542, 0.524], ["O", 0.4996, 0.5292, 0.3804], ["P", 0.2042, 0.4947, 0.336], ["O", 0.4369, 0.9401, 0.269], ["O", 0.6992, 0.8512, 0.4883], ["P", 0.4319, 0.4582, 0.3023], ["O", 0.5428, 0.9631, 0.6448], ["O", 0.7551, 0.0382, 0.1636], ["Ta", 0.7545, 0.5455, 0.0764], ["O", 0.8911, 0.8984, 0.1934], ["O", 0.926, 0.6568, 0.4951], ["O", 0.5153, 0.1338, 0.2539], ["O", 0.3576, 0.9998, 0.7154], ["O", 0.3576, 0.753, 0.3303], ["O", 0.4529, 0.3267, 0.2653], ["P", 0.64, 0.5541, 0.8328], ["O", 0.7151, 0.853, 0.2869], ["O", 0.4633, 0.5173, 0.002], ["O", 0.5945, 0.7167, 0.6121], ["P", 0.4791, 0.3952, 0.9227], ["O", 0.8312, 0.2053, 0.3843], ["P", 0.4347, 0.8602, 0.3575], ["P", 0.9314, 0.9952, 0.899], ["O", 0.3977, 0.71, 0.7489], ["Ta", 0.8425, 0.5749, 0.3667], ["O", 0.7043, 0.5536, 0.7317], ["O", 0.7782, 0.7175, 0.1278], ["O", 0.1726, 0.9203, 0.6887], ["O", 0.307, 0.4367, 0.3417], ["O", 0.1503, 0.6805, 0.6261], ["O", 0.9573, 0.0916, 0.1499], ["O", 0.5401, 0.8114, 0.37], ["P", 0.2294, 0.7404, 0.3213], ["O", 0.1218, 0.9985, 0.0551], ["O", 0.6045, 0.546, 0.1414], ["P", 0.4026, 0.0711, 0.2676], ["P", 0.125, 0.5499, 0.8227], ["O", 0.87, 0.7391, 0.3093], ["O", 0.002, 0.1027, 0.9514], ["O", 0.3815, 0.35, 0.8726], ["P", 0.4905, 0.7482, 0.8387], ["P", 0.8606, 0.0044, 0.1286], ["O", 0.9401, 0.6846, 0.7062], ["P", 0.9148, 0.7365, 0.6057], ["O", 0.2043, 0.1382, 0.7655], ["O", 0.8617, 0.0097, 0.8143], ["P", 0.8182, 0.7975, 0.2289], ["O", 0.4511, 0.1251, 0.579], ["O", 0.2225, 0.6031, 0.2746], ["O", 0.9382, 0.3228, 0.2464], ["O", 0.2572, 0.0536, 0.5623], ["O", 0.1906, 0.819, 0.2577], ["P", 0.9007, 0.3108, 0.3898], ["O", 0.722, 0.6401, 0.4524], ["O", 0.3311, 0.6448, 0.5191], ["O", 0.0275, 0.4326, 0.1023], ["O", 0.8738, 0.9436, 0.0038], ["O", 0.6181, 0.305, 0.3713], ["P", 0.4823, 0.0574, 0.7002], ["O", 0.9009, 0.5366, 0.0162], ["O", 0.6227, 0.2829, 0.1612], ["O", 0.7962, 0.7711, 0.6171], ["P", 0.5632, 0.2665, 0.2716], ["P", 0.4952, 0.5805, 0.1192], ["O", 0.5772, 0.4307, 0.8445], ["O", 0.365, 0.1104, 0.396], ["O", 0.0015, 0.3455, 0.4428], ["O", 0.5595, 0.8527, 0.844], ["O", 0.3234, 0.0802, 0.1917], ["P", 0.6922, 0.7362, 0.5492], ["O", 0.7206, 0.3816, 0.0227], ["P", 0.6503, 0.899, 0.3948], ["P", 0.3036, 0.7199, 0.8427], ["O", 0.248, 0.5995, 0.8578], ["P", 0.242, 0.0343, 0.7017], ["O", 0.3917, 0.9283, 0.467], ["P", 0.0207, 0.544, 0.0386], ["O", 0.5276, 0.3218, 0.0033], ["O", 0.5392, 0.6312, 0.843], ["O", 0.6951, 0.589, 0.9435], ["P", 0.3676, 0.0625, 0.5073], ["O", 0.7879, 0.5278, 0.222], ["O", 0.0805, 0.4922, 0.9278], ["Ta", 0.0767, 0.7952, 0.7473], ["O", 0.2275, 0.8051, 0.8279], ["O", 0.8341, 0.4283, 0.4055], ["O", 0.1327, 0.4064, 0.2636], ["O", 0.1287, 0.4676, 0.7223], ["O", 0.1585, 0.5345, 0.4528], ["O", 0.9964, 0.8414, 0.6169], ["O", 0.389, 0.7532, 0.9336], ["P", 0.6386, 0.2758, 0.0283], ["O", 0.0097, 0.8953, 0.8558], ["O", 0.1861, 0.745, 0.4438], ["P", 0.0689, 0.106, 0.0667], ["O", 0.6218, 0.0171, 0.4089], ["O", 0.414, 0.5037, 0.1921], ["O", 0.0691, 0.6621, 0.8352], ["O", 0.4763, 0.7028, 0.1391], ["O", 0.1115, 0.2257, 0.1007], ["O", 0.5068, 0.1557, 0.7845], ["O", 0.6632, 0.1637, 0.9716], ["O", 0.067, 0.6519, 0.0977]]}, "run_times": ["r²SCAN and HSE06 on the channel's crystal in our DFT code (4 atoms): 11 s on 16 vCPUs (Intel Xeon).", "melt, quench and vibrations of the glass with PET-MAD, 6 runs (105 atoms): 2,203 to 3,036 s each on 4 vCPUs (AMD EPYC).", "r²SCAN relaxation of the glass in our DFT code, 6 runs (105 atoms): 554 to 1,867 s each on 16 vCPUs (AMD EPYC, Intel Xeon).", "levels of the glass in our DFT code, once with HSE06 and twice with dielectric-dependent PBE0, 6 runs (105 atoms): 266 to 428 s each on 16 vCPUs (AMD EPYC).", "melt and quench of the insulator on the channel with PET-MAD, 10 runs (289 atoms): 848 to 1,522 s each on 16 vCPUs (AMD EPYC, Intel Xeon).", "r²SCAN relaxation of the stack in our DFT code, 10 runs (379 atoms): 625 to 2,402 s each on 16 vCPUs (AMD EPYC, Intel Xeon)."]}